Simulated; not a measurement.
{"formula": "VAu2", "space_group": "Immm", "property": "plasma frequency and Fermi velocity", "method": {"name": "r²SCAN", "program": "The DFT code and BoltzTraP2 26.3.1", "known_error": "In our tests on 28 metals, its plasma frequencies missed the measured ones by 13% in the median and were mostly too high, most of all in the magnets Fe and FeSn, at 1.7 and 2.6 times the measured."}, "notes": ["BoltzTraP2 interpolated the bands from 2965 irreducible k-points. The sums over the Fermi surface are at 300 K, without spin–orbit coupling, averaged over magnetic domains. The plasma frequency is Drude's, unscreened. All electrons are taken to have one mean free path λ, which isn't calculated. Correlations that make electrons heavier are left out.", "These are the figures of the magnetic order that is given, and can change much with that order.", "The remaining notes are on the crystal's structure and ground state.", "A measured crystal that otherwise matches it is reported with a distortion to a lower symmetry, which the calculated one lacks.", "r²SCAN can give a metal moments that are too large, or that the real one lacks, and can choose the wrong order.", "r²SCAN's large moments on V made several metals' volumes over 5% too large in our tests."], "caution": "Some of these results are doubtful; see the notes after them.", "values": {"plasma_frequency_eV": 2.41, "rms_fermi_velocity_1e5_m_per_s": 2.73, "resistivity_times_mean_free_path_1e-16_ohm_m2": 28.8, "lowest_plasma_frequency_eV": 2.08, "highest_plasma_frequency_eV": 2.6, "resistivity_times_mean_free_path_along_best_axis_1e-16_ohm_m2": 23.2, "resistivity_times_mean_free_path_along_worst_axis_1e-16_ohm_m2": 32.8}, "structure": {"cell": {"a": 3.265, "b": 3.576, "c": 8.574}, "sites": [["V", "2a", 0, 0, 0], ["Au", "4i", 0, 0, 0.3368]], "relaxed_in": "r²SCAN", "starting_structure": "a measured one from the Crystallography Open Database"}, "ground_state": {"method": "r²SCAN", "program": "dft", "energy_above_hull_meV_per_atom": 0, "magnetic_order": "antiferromagnetic"}, "notes_on_the_results": {"notes": ["The plasma frequency is 2.60 eV along a, 2.52 along c and 2.08 along b, with a root mean square of 2.41.", "The resistivity times λ is 23.2 × 10⁻¹⁶ Ω m² along c, 32.6 along a and 32.8 along b, with a harmonic mean of 28.8.", "These figures aren't quite converged: between the two densest k-meshes that were used, the lowest, the middle and the highest plasma frequency differ by 0.08, 0.08 and 0.11 eV, and their root mean square by 4%.", "A check of the slopes at some points suggests that the interpolation makes the plasma frequency about 3% too low.", "The remaining notes are on the crystal's structure and ground state.", "The crystal's relaxation began in space group Cmcm with 6 atoms in the primitive cell, and ended within 0.03 Å of the higher symmetry of space group Immm.", "Learned potentials relaxed some other structures of this formula and put them higher, and DFT didn't calculate them, so one may still be lower."]}, "run_times": {"this_property": ["r²SCAN single point with band energies, 9 runs (6 atoms, 960 k-points, spin-polarised): from 23 s (bands at 320 k-points) to 82 s (bands at 741 k-points) on 16 vCPUs, summing to 5.7 min.", "BoltzTraP2, band interpolation and Boltzmann transport, 3 runs (6 atoms, 8 bands): from 8 s (422 irreducible k-points) to 60 s (2,965 irreducible k-points) on 4 vCPUs (AMD EPYC), summing to 79 s.", "Together these used 96 vCPU-minutes."]}}